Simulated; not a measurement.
{"formula": "VFe5", "space_group": "P4/mmm", "property": "magnetocrystalline anisotropy and orbital moments", "method": {"name": "r²SCAN with spin–orbit coupling, in the projected form, by second variation, summed by tetrahedra", "program": "dft", "known_error": "On 20 ferromagnetic metals in our tests, given their measured structures and orders, it had the measured easy direction for 16 and the anisotropy constant within a factor of two for 10, but another order can reverse its sign. r²SCAN has no unique form for spins that can tilt. On 60 random magnets with small cells, in the DFT code but with smearing, older PAW data and coarser k-meshes, the spin–orbit part in its multicollinear form, which we trust less, differed from the projected form's by a median of 21%, and had the other sign for 6. In the projected form, second variation came within 10% of self-consistent runs for 56 of the 58 of those that had both."}, "notes": ["In the calculated order, spins are parallel out to 2.49 Å, and opposed in all of the Fe3–V pairs at 2.51 Å and in none of the Fe2–Fe2 pairs at 2.80 Å. An element's sites are numbered as they come in the structure. The real crystal's pattern can be another.", "The anisotropy is for 0 K, and includes the dipolar energy. We haven't tested the orbital moments against measurements.", "The remaining notes are on the crystal's structure and ground state.", "r²SCAN puts the magnetic metals Cr, Fe and Co too low in energy beside many of their compounds, so one that has been made can seem unstable, most of all where that element is among its competing phases.", "r²SCAN can give a metal moments that are too large, or that the real one lacks, and can choose the wrong order."], "values": {"anisotropy_constant_MJ_per_m3": -0.81, "anisotropy_energy_meV_per_magnetic_atom": -0.061, "easy_plane_at_right_angles_to": "c", "direction_is_clear_of_the_k_point_error": true, "field_that_turns_it_out_of_the_plane_T": 1.2, "spin_magnetisation_T": 1.74, "orbital_moments_μB": {"spins along c": {"V": -0.026, "Fe1": 0.049, "Fe2": 0.048, "Fe3": 0.044}, "spins along a": {"V": -0.028, "Fe1": 0.049, "Fe2": 0.049, "Fe3": 0.046}}}, "structure": {"cell": {"a": 2.906, "c": 8.483}, "sites": [["V", "1a", 0, 0, 0], ["Fe", "1d", 0.5, 0.5, 0.5], ["Fe", "2g", 0, 0, 0.3352], ["Fe", "2h", 0.5, 0.5, 0.1691]], "relaxed_in": "r²SCAN", "starting_structure": "a calculated one from the Alexandria database"}, "ground_state": {"method": "r²SCAN", "program": "dft", "energy_above_hull_meV_per_atom": 25, "magnetic_order": "ferrimagnetic"}, "notes_on_the_results": {"notes": ["Spin–orbit coupling is added to the collinear state by second variation. In r²SCAN the spin moments within atomic spheres are V −1.54, Fe1 2.75, Fe2 2.79, Fe3 2.49 μB. The magnetic atoms are taken to be those of V, Fe1, Fe2 and Fe3.", "The spins lie in the plane at right angles to c. Along c they cost 0.061 meV per magnetic atom more, so K = −0.81 MJ/m³, to within about 0.02 from the k-points and how they are summed.", "In meV per magnetic atom, the energy along a less that along c is made of −0.0221 from spin–orbit coupling in second variation with smearing, −0.0028 from removing the smearing and −0.0357 from the dipolar fields between the atoms (without a sample's shape). Half the change in each element's spin–orbit energy is V −0.0045, Fe −0.0173. That splits what two elements cause together equally between them, and would add up to the first part if second order were exact.", "Orbital moments are means over a site's atoms, projected on orthogonalised (Löwdin) atomic orbitals, in second variation, and positive where parallel to the atom's spin.", "As a magnet it has no easy axis, and so no magnetic hardness.", "The dipolar part is summed over the spin density of the run without spin–orbit coupling. It leaves out each atom's field on itself, taking an atom to be all the points that lie nearest to it. With touching spheres as the atoms, it would be −0.0354 meV per magnetic atom, in place of −0.0357.", "In its projected form, r²SCAN sees the spin density only along the direction that is being tested, so a tilt of the spins away from that direction has no exchange field.", "The finest k-mesh has 3,888 points. The directions' energies are summed on it by tetrahedra, which have no smearing but converge more slowly with the k-mesh. The density, the spin and orbital moments and the elements' shares have a Gaussian smearing of 0.1 eV. The PAW data and the cutoff, of 561 eV, are the defaults of the DFT code."]}, "run_times": {"this_property": ["r²SCAN single point (6 atoms, 486 k-points, spin-polarised): 14 s on 4 vCPUs (Intel Xeon).", "NumPy and SciPy, dipolar sum over the spin density: 3 s on 4 vCPUs (Intel Xeon).", "r²SCAN single point with force-theorem magnetic anisotropy, continued from the converged state (6 atoms, 486 k-points, 3,888-point k-mesh for the non-self-consistent bands, spin-polarised): 2.3 min on 4 vCPUs (Intel Xeon).", "Together these used 10 vCPU-minutes."]}}